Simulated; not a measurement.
{"formula": "Ag6Zn4Al", "space_group": "Cmcm", "property": "relaxed structure and formation energy", "method": {"name": "r²SCAN", "program": "dft", "known_error": "On alloys and other crystals with few anions or none in our tests, it missed measured formation enthalpies by 0.05 eV per atom and volumes by 1.5% on average. Its competing phases and elements may have used any of our builds. Put on one zero, their energies agreed within 0.13 meV per atom in nine of ten, but about one magnetic run in fifty ended in another state."}, "notes": ["A learned potential took the relaxation's first steps, and DFT finished it. No distortion of lower symmetry was looked for, except any that an order of spins or orbitals brings, so the crystal may be unstable against one.", "The hull is built from a list of measured and predicted phases of these elements, in the same method. Most of those were relaxed by a learned potential and then loosely by DFT, which in a few left the potential's cell as it was.", "In our tests the cohesive energies of 22 transition metals missed by 0.4 eV per atom on average, and a compound carries its elements' errors in proportion.", "The states at the Fermi level are averaged over about 0.1 eV.", "A label such as Ag1 counts that element's sites, in the structure's order.", "The formation energy is relative to fcc Ag, hcp Zn and fcc Al.", "Our list of phases has no other structure of this formula, so none was compared."], "caution": "Some of these results are doubtful; see the notes after them.", "values": {"formation_energy_eV_per_atom": 0.011, "energy_above_hull_meV_per_atom": 66, "cohesive_energy_eV_per_atom": 2.42, "band_gap_eV": 0.0, "states_at_fermi_level_per_eV_per_atom": 0.22, "unenhanced_sommerfeld_coefficient_mJ_per_K2_per_mol_of_atoms": 0.51, "density_g_per_cm3": 8.78, "volume_Å3_per_atom": 16.1, "magnetic_order": "none", "dimensions_of_bonding": 3, "is_polar": false, "nearest_neighbours_Å": {"Ag–Al": 2.56, "Ag–Zn": 2.58}, "neighbours": {"Ag1": "8 Zn (2 at 2.60, 2 at 2.71 and 4 at 2.76 Å) and 4 Ag at 3.02 Å [cuboctahedron]", "Ag2": "3 Al (2 at 2.56 and 1 at 2.63 Å), 2 Zn at 2.58 Å and 6 Ag (4 at 2.91 and 2 at 3.07 Å)", "Ag3": "7 Zn at 2.64 to 2.84 Å, 4 Ag (2 at 2.96 and 2 at 3.02 Å) and 1 Al at 3.26 Å", "Ag4": "4 Zn (1 at 2.78, 1 at 2.81 and 2 at 2.84 Å), 3 Al (2 at 2.86 and 1 at 3.17 Å) and 6 Ag (3 at 2.91, 2 at 2.96 and 1 at 3.07 Å)", "Zn1": "8 Ag at 2.58 to 2.84 Å and 2 Zn at 2.87 Å", "Zn2": "8 Ag at 2.71 to 2.84 Å and 4 Zn (2 at 2.87 and 2 at 2.98 Å) [cuboctahedron]", "Al": "11 Ag at 2.56 to 3.26 Å"}, "shortest_distances_of_other_pairs_Å": {"Zn–Al": 3.57}, "lowest_mixture_of_other_formulas": [{"formula": "Ag6Zn7", "space_group": "R-3m", "share_of_atoms": 0.473, "formation_energy_eV_per_atom": -0.052, "structure_is_from": "Alexandria"}, {"formula": "Ag3Al", "space_group": "R3", "share_of_atoms": 0.364, "formation_energy_eV_per_atom": -0.064, "structure_is_from": "the Materials Project"}, {"formula": "AgZn2", "space_group": "Fd-3m", "share_of_atoms": 0.164, "formation_energy_eV_per_atom": -0.048, "structure_is_by_analogy": true}], "energy_above_that_mixture_meV_per_atom": 66}, "structure": {"cell": {"a": 4.237, "b": 8.149, "c": 20.512}, "sites": [["Ag", "4a", 0, 0, 0], ["Ag", "4c", 0, -0.0795, 0.25], ["Ag", "8f", 0, 0.3729, 0.5917], ["Ag", "8f", 0, 0.2522, 0.1791], ["Zn", "8f", 0, -0.0602, 0.1247], ["Zn", "8f", 0, 0.313, 0.0445], ["Al", "4c", 0, 0.5978, 0.25]], "relaxed_in": "r²SCAN", "before_relaxation": {"source": "a calculated one from the Alexandria database", "space_group": "Cmcm", "cell": {"a": 4.549, "b": 7.811, "c": 20.591}, "sites": [["Ag", "4a", 0, 0, 0], ["Ag", "4c", 0, 0.0061, 0.25], ["Ag", "8f", 0, 0.3293, 0.595], ["Ag", "8f", 0, 0.3395, 0.1786], ["Zn", "8f", 0, 0.0055, 0.1254], ["Zn", "8f", 0, 0.3355, 0.0424], ["Al", "4c", 0, 0.6719, 0.25]]}}, "notes_on_the_results": {"notes": ["The crystal's relaxation moved far from the starting structure.", "No lower state came from starting with parallel spins."]}, "run_times": {"relaxation_and_ground_state": ["The learned potential PET-MAD, first guess at the structure, which DFT may not use (22 atoms): 10 s on 4 vCPUs (AMD EPYC).", "r²SCAN single point, 2 runs (22 atoms): 48 s (120 k-points, light settings) and 59 s (32 k-points, spin-polarised) on 4 vCPUs (Intel Xeon).", "r²SCAN single point, 3 runs (22 atoms): from 17 s (120 k-points, spin-polarised, light settings) to 49 s (288 k-points) on 16 vCPUs (Intel Xeon), summing to 89 s.", "r²SCAN relaxation, 3 runs (22 atoms): from 34 s (120 k-points, 2 steps) to 83 s (120 k-points, 15 steps) on 16 vCPUs (Intel Xeon), summing to 2.5 min.", "r²SCAN single point with band energies (22 atoms, 120 k-points, bands at 154 k-points): 82 s on 16 vCPUs (Intel Xeon).", "Together these used 94 vCPU-minutes."]}}